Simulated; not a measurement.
{"formula": "CsK3U2Te6", "space_group": "C2/m", "property": "band gap", "method": {"name": "HSE06, without phonons or spin–orbit coupling", "program": "dft", "known_error": "We have no test on such magnets, and in our tests on four magnetic dioxides of actinides HSE06 missed the measured gap by 0.3 eV on average."}, "notes": ["The least direct gap is taken within one spin.", "HSE06's band edges were sought on its k-mesh, at points where the ground state's bands lie at or near their edges, and where its own levels pointed to a narrower gap. So a place that symmetry doesn't fix is usually taken from those bands, and is only rough.", "HSE06 with spin–orbit coupling isn't set up here for magnets.", "Spin–orbit coupling, which is left out, splits a partly filled f shell, and may change this gap markedly.", "Coordinates of k are in the reciprocal axes of the conventional cell.", "The remaining notes are on the crystal's structure and ground state.", "A partly filled 5f shell has several states in r²SCAN, and a calculation can end in one that is up to 0.1 eV per atom above the lowest, with another gap and another ranking of the magnetic orders. In our tests, r²SCAN's volumes for metals with moments on uranium ran from 4% too small to 7% too large.", "DFT can miss strong correlation in the 5f bands of uranium, so the real states at the Fermi level may be quite different.", "The ground state's two gaps alone don't show whether spin–orbit coupling has inverted the bands.", "r²SCAN+rVV10 can give a metal moments that are too large, or that the real one lacks, and can choose the wrong order."], "caution": "The crystal's structure or ground state is in some doubt; see the notes after the results.", "structure": {"cell": {"a": 7.981, "b": 14.05, "c": 8.882, "beta": 109.34}, "sites": [["Cs", "2a", 0, 0, 0], ["K", "2d", 0, 0.5, 0.5], ["K", "4g", 0, 0.3439, 0], ["U", "4h", 0, 0.1663, 0.5], ["Te", "4i", 0.2146, 0, 0.7032], ["Te", "8j", 0.2417, 0.1872, 0.2903]], "relaxed_in": "r²SCAN+rVV10", "starting_structure": "a calculated one, made by putting other elements into a structure from the Materials Project or the Crystallography Open Database and relaxing it with the learned potential PET-OMat"}, "values": {"band_gap_eV": 1.89, "gap_type": "indirect, but nearly direct", "valence_top_at": "zone-boundary point k = (0, 1, 0)", "conduction_bottom_at": "Γ", "least_direct_gap_eV": 1.9, "least_direct_gap_at": "near k = (0, 0.67, 0)", "band_gap_with_spin_orbit_eV": null}, "ground_state": {"method": "r²SCAN+rVV10", "program": "dft", "energy_above_hull_meV_per_atom": 9, "band_gap_eV": 0.0, "band_gap_with_spin_orbit_eV": 0.08, "magnetic_order": "ferromagnetic", "kind_of_order_is_decided_in_this_method": false}, "notes_on_the_results": {"notes": ["Both edges belong to the majority spin.", "The structure was relaxed as a metal's, since r²SCAN+rVV10 leaves it no gap.", "The remaining notes are on the crystal's structure and ground state.", "The ground state's moments on uranium are the spins alone, without the orbital moments that spin–orbit coupling brings. The real moments on uranium, and their order, may be quite different, and in many such metals they vanish.", "The magnetic order is undecided, since an order that lay near or below parallel spins in rougher runs has no final run on this structure.", "The gap depends on the magnetic order: on the k-points of the final runs in r²SCAN+rVV10, an order with opposed spins at +13.5 meV per U has a gap of about 0.4 eV, where the given order has none.", "The ground state's bands, in r²SCAN+rVV10, touch or overlap only slightly, and that functional can close a real gap."]}, "run_times": {"this_property": ["HSE06 single point with band energies (12 atoms, 36 k-points, bands at 10 k-points, spin-polarised): 43 min on 32 vCPUs (Intel Xeon).", "PBEsol+U single point, 2 runs (12 atoms, 8 k-points, spin-polarised): 26 s to 1.7 min each on 4 vCPUs (Intel Xeon).", "PBEsol+U single point (12 atoms, 8 k-points, spin-polarised): 85 s on 16 vCPUs (AMD EPYC).", "PBEsol+U search for the lowest filling of the orbitals (12 atoms, 8 k-points, spin-polarised, light settings): 51 s on 4 vCPUs (Intel Xeon).", "HSE06 single point with band energies, with its SCF unconverged, 2 runs (12 atoms, 36 k-points, bands at 10 k-points, spin-polarised): 4.0 to 5.0 min each on 32 vCPUs (Intel Xeon).", "Together these used 28 vCPU-hours."]}}